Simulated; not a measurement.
{"formula": "ZnAs2", "space_group": "P2_1/c", "property": "the band gap in the modified Becke–Johnson potential, a semilocal stand-in for a hybrid", "method": {"name": "the mBJ potential, starting from the crystal as relaxed in r²SCAN", "program": "VASP 6.6.1", "run_in": "mBJ", "in_general": "Tran and Blaha's potential (2009) is made for gaps. It is self-consistent on the ground state's structure and magnetic order, without spin–orbit coupling. In our tests against measured gaps, it erred by 0.2 eV without bias for 29 common s–p semiconductors, where r²SCAN was 0.55 too low. mBJ averaged 0.7 too low for wide-gap insulators, 0.4 for empty d shells and 1.3 for copper(I). Open d shells can be far off. VASP gives the potential and its levels, and our own scripts find the band edges.", "caveats": ["The authors of mBJ fitted its two parameters to the measured band gaps of 23 solids, and this crystal may have been among them."]}, "structure": {"cell": {"a": 9.274, "b": 7.69, "c": 8.015, "beta": 102.48}, "sites": [["Zn", "4e", 0.0817, 0.2493, 0.3946], ["Zn", "4e", 0.3888, 0.6002, 0.2232], ["As", "4e", 0.067, 0.7442, 0.8924], ["As", "4e", 0.2377, 0.5127, 0.4329], ["As", "4e", 0.2434, 0.5082, 0.9364], ["As", "4e", 0.3852, 0.5759, 0.7194]], "relaxed_in": "r²SCAN", "starting_structure": "a measured one from the Crystallography Open Database"}, "values": {"band_gap_in_mBJ_in_eV": 0.8, "excess_of_the_least_direct_gap_over_the_band_gap_in_mBJ_in_eV": 0}, "notes_on_the_results": {"notes": ["Band gap in mBJ, by VASP, on the structure that r²SCAN gave: 0.80 eV, direct, at Γ.", "The potential's strength c, which follows from the cell's mean of |∇ρ|/ρ, is 1.24. Becke and Johnson's own potential has c = 1.", "Band gap in r²SCAN itself, by our DFT code in the ground state: 0.52 eV, direct, at Γ."]}, "run_times": {"this_calculation": ["VASP, mBJ ground state and band-edge search (24 atoms, 36 k-points): 15 min on 16 vCPUs (AMD EPYC)."]}}